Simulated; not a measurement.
{"formula": "SrRhGeSi2", "space_group": "I4mm", "property": "electric field gradients and quadrupole couplings", "method": {"name": "r²SCAN", "program": "dft", "known_error": "In our tests on 74 crystals, 83 quadrupole couplings of various elements lay typically 10% from the measured ones, and within 25% four times in five, though small ones can be far off."}, "notes": ["The gradients are for atoms at rest. Vzz is the tensor's principal value of largest size. A coupling is the size of eQVzz/h, for the isotope's tabulated quadrupole moment Q (Stone, IAEA, INDC(NDS)-0833, 2021)."], "caution": "Some of these results are doubtful; see the notes after them.", "structure": {"cell": {"a": 4.288, "c": 10.198}, "sites": [["Sr", "2a", 0, 0, 0], ["Rh", "2a", 0, 0, 0.3458], ["Ge", "2a", 0, 0, 0.5924], ["Si", "4b", 0, 0.5, 0.2454]], "relaxed_in": "r²SCAN", "starting_structure": "a calculated one from the Open Quantum Materials Database"}, "values": {"sites": {"Sr": {"Vzz_1e21_V_per_m2": 1.28, "asymmetry": 0.0, "isotope": "87Sr", "quadrupole_coupling_size_MHz": 9.42, "highest_NQR_line_MHz": 1.57}, "Rh": {"Vzz_1e21_V_per_m2": -1.79, "asymmetry": 0.0}, "Ge": {"Vzz_1e21_V_per_m2": -7.33, "asymmetry": 0.0, "Vzz_axis": "along c (towards a neighbouring Rh)", "isotope": "73Ge", "quadrupole_coupling_size_MHz": 34.8, "highest_NQR_line_MHz": 5.79}, "Si": {"Vzz_1e21_V_per_m2": 6.01, "asymmetry": 0.04}}}, "ground_state": {"method": "r²SCAN", "program": "dft", "energy_above_hull_meV_per_atom": 43, "magnetic_order": "none"}, "notes_on_the_results": {"notes": ["By Löwdin's projections, Ge's p orbital along the axis of Vzz holds 1.00 electrons, and the two across it 0.89 each on average. These counts move charge from anions to cations, so they compare only between sites with like neighbours, and to about 0.03 electron. In our tests an imbalance of under 0.2 electron followed the gradient poorly.", "At Sr, Rh and Si, a coarser mesh of k-points may change the gradient by up to a quarter, or by 0.04 × 10²¹ V/m² where it is small."]}, "run_times": {"this_property": ["r²SCAN single point with electric field gradients, 2 runs (5 atoms): 19 s (2,025 k-points) and 35 s (4,608 k-points) on 4 vCPUs (AMD EPYC).", "r²SCAN single point (5 atoms, 972 k-points): 15 s on 4 vCPUs (AMD EPYC).", "Together these used 4.6 vCPU-minutes."]}}